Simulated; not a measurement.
{"formula": "Ta4C3", "space_group": "R3m", "property": "phonon-limited electrical resistivity", "method": {"name": "Harmonic phonons and their coupling to the electrons by linear response in PBEsol, with spin–orbit coupling, and then the Boltzmann equation, whose result our own script scales to the converged plasma energy", "program": "dft", "known_error": "In our tests on 16 heavy metals it gave 0.6 to 1.3 times the measured resistivities, and typically 0.85 times."}, "notes": ["The mesh of phonons stands for a supercell 12 Å wide. The electrons' smearing of 0.4 eV, with which the phonons were calculated, can hide a weak charge-density wave. For the sums over the Fermi surface, the phonons and their coupling were interpolated onto a much denser mesh.", "The resistivity that is given without an axis is the inverse of the conductivity's mean over directions, the mean free path is a mean too, and the plasma energy a root mean square.", "The wire is a square one along the best of three directions at right angles, whose walls scatter every electron diffusely. Wires in other directions may differ: in our two tests on cubic metals, they gave up to 7% more in NiAl, and about twice as much in ReO₃.", "In our tests on 19 superconductors, which were without spin–orbit coupling, λ in PBEsol missed the value inferred from experiment by a factor of 1.4 on average.", "It's in PBEsol since we don't run r²SCAN's linear response with spin–orbit coupling."], "caution": "Some of these results are doubtful; see the notes after them.", "values": {"resistivity_300K_microohm_cm": 61, "resistivity_by_axis_300K_microohm_cm": {"a": 56, "c": 77}, "resistivity_rise_300K_percent_per_K": 0.42, "resistivity_77K_microohm_cm": 8.3, "resistivity_of_8nm_wire_along_best_of_three_axes_300K_microohm_cm": 95, "current_weighted_mean_free_path_300K_nm": 6.9, "drude_lifetime_300K_fs": 20, "electronic_thermal_conductivity_by_wiedemann_franz_300K_W_per_m_K": 12, "plasma_energy_eV": 2.0, "plasma_energy_by_axis_eV": {"a": 2.1, "c": 1.8}, "root_mean_square_fermi_speed_1e6_m_per_s": 0.3, "states_of_both_spins_at_fermi_level_per_eV_per_atom": 0.21, "electron_phonon_coupling_lambda": 0.24, "transport_electron_phonon_coupling": 0.24, "phonon_energy_below_which_half_of_the_transport_coupling_lies_meV": 19, "phonon_energy_below_which_half_of_the_resistivity_at_77K_lies_meV": 16}, "measured": ["Measured on TaC0.75 (alloy, γ, Fm-3m): resistivity 110.8 μΩ cm."], "structure": {"cell": {"a": 3.119, "c": 30.643}, "sites": [["Ta", "3a", 0, 0, 0], ["Ta", "3a", 0, 0, 0.1637], ["Ta", "3a", 0, 0, 0.4147], ["Ta", "3a", 0, 0, 0.5847], ["C", "3a", 0, 0, 0.2926], ["C", "3a", 0, 0, 0.786], ["C", "3a", 0, 0, 0.875]], "relaxed_in": "r²SCAN", "starting_structure": "a calculated one from the Materials Project"}, "ground_state": {"method": "r²SCAN", "program": "dft", "energy_above_hull_meV_per_atom": 59, "magnetic_order": "none"}, "notes_on_the_results": {"notes": ["The ground state is a semimetal, whose bands overlap by under 0.5 eV, so the values depend strongly on where the functional puts the bands' edges. Two such crystals that we compared with measurements got only about a third of their measured resistivities.", "The values aren't for the structure given, but for the one to which it relaxes again in PBEsol without spin–orbit coupling, where its volume is 1.5% smaller.", "In μΩ cm, the resistivity is 1207 times the transport coupling, λ_tr, over the square of the plasma energy in eV, times 0.84 for how fully 300 K excites the phonons, and times 1.04 for the rest: the current favours the states that scatter least, and the bands change within kT of the Fermi level. The rise with temperature and the value at 77 K are by Ziman's formula, which at 77 K lay 10 to 80% above the full Boltzmann equation in our tests.", "The mean free path isn't scaled to the converged plasma energy, and its convergence with the mesh for the Fermi surface wasn't checked. With an eighth of the points on the mesh for the Fermi surface, the resistivity comes out within 1%, and the wire's differs by under 1%. The full mesh's density of states is within 3% of the converged one. The phonons' own mesh wasn't refined. At q = (0, 0, 1.5) and q = (0.5, 0, 0.5) in the reciprocal axes of the cell that is given, where a distortion would double the primitive cell, the phonons are merely interpolated, so an instability there could be missed.", "The remaining notes are on the crystal's structure and ground state.", "The crystal lies 59 meV per atom above another structure of this formula, one from our own calculations in space group R-3m."]}, "run_times": {"this_property": ["PBEsol single point, 2 runs (7 atoms): 3 s (121 k-points) and 8 s (1,024 k-points) on 4 vCPUs.", "PBEsol relaxation (7 atoms, 432 k-points, 6 steps): 8 s on 4 vCPUs (Intel Xeon 6975P-C).", "PBEsol+SOC DFPT electron–phonon coupling with its ground state, Boltzmann resistivity and Eliashberg equations (7 atoms, 432 k-points, 16-point q-mesh, 8,192-point fine k- and q-mesh): 43 min on 60 vCPUs (AMD EPYC).", "Together these used 43 vCPU-hours."]}}